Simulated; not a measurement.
{"formula": "Gd2HfO5", "space_group": "C2/c", "property": "band gap and magnetic moments under pressure", "method": {"name": "r²SCAN, from cells of slightly less and more volume with the shape and atoms relaxed, at 0 K", "program": "dft", "known_error": "In our tests of r²SCAN on nine mostly stiff crystals without moments, the gap's dE/d ln V was on average 1.0 eV from the measured one and its dE/dP 7 meV per GPa, though a soft crystal's error per GPa can be many times that, and those tests say nothing of a magnet's slopes."}, "notes": ["The slopes leave out spin–orbit coupling, which can change them.", "The remaining notes are on the crystal's structure and ground state.", "The gap in r²SCAN is typically 20 to 30% too narrow, by our tests.", "r²SCAN can choose the wrong magnetic order, or give one to a crystal that really has none."], "caution": "Some of these results are doubtful; see the notes after them.", "structure": {"cell": {"a": 12.011, "b": 5.507, "c": 7.67, "beta": 113.87}, "sites": [["Gd", "8f", 0.1426, 0.4878, 0.2624], ["Hf", "4a", 0, 0, 0], ["O", "4e", 0, 0.1704, 0.25], ["O", "8f", 0.0761, 0.3221, 0.9624], ["O", "8f", 0.1711, 0.1599, 0.6421]], "relaxed_in": "r²SCAN", "starting_structure": "a calculated one from the Alexandria database"}, "values": {"gap_slope_with_pressure_meV_per_GPa": null, "gap_slope_with_log_volume_eV": null, "least_direct_gap_slope_with_log_volume_eV": null, "log_moment_slope_with_log_volume": 0.01, "hydrostatic_bulk_modulus_GPa": 136}, "ground_state": {"method": "r²SCAN", "program": "dft", "energy_above_hull_meV_per_atom": 60, "band_gap_eV": 4.68, "band_gap_with_spin_orbit_eV": 4.65, "magnetic_order": "antiferromagnetic"}, "notes_on_the_results": {"notes": ["With 2% less and more volume (steps of 0.02 in ln V), and the shape and atoms relaxed, in the same magnetic order, the pressure changes by +2.75 and −2.69 GPa, which is a bulk modulus of 136 GPa. Each 1% of volume changes a by 0.18%, b by 0.34% and c by 0.42%, and the angles too.", "The r²SCAN gap changes by +30 meV when squeezed and by −43 meV when stretched. Those make no single slope. The squeezed side alone gives a dE/d ln V of −1.50 eV and the stretched side −2.13, and neither counts as a result.", "The least direct gap changes by +38 meV when squeezed and by −49 meV when stretched. Those make no single slope. The squeezed side alone gives a dE/d ln V of −1.89 eV and the stretched side −2.46, and neither counts as a result.", "The integral of the spin density's size, which is 1.77 μB per atom, changes by −0.02% when squeezed and by +0.02% when stretched, so d ln m/d ln V is 0.01.", "The remaining notes are on the crystal's structure and ground state.", "Another structure of this formula, one from the Materials Project in space group Pnma, lies 11 meV per atom below the crystal."]}, "run_times": {"this_property": ["r²SCAN relaxation in a fixed cell, 9 runs (16 atoms, 200 k-points, spin-polarised): from 62 s (3 steps) to 2.0 min (5 steps) on 16 vCPUs (AMD EPYC), summing to 12 min.", "r²SCAN single point with band energies, 3 runs (16 atoms, 200 k-points, spin-polarised): from 41 s (bands at 91 k-points) to 44 s (bands at 85 k-points) on 16 vCPUs (AMD EPYC), summing to 2.1 min.", "Together these used 3.8 vCPU-hours."]}}